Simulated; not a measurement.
{"formula": "MnCu7", "space_group": "Fm-3m", "property": "electric field gradients and quadrupole couplings", "method": {"name": "r²SCAN", "program": "dft", "known_error": "In our tests on 74 crystals, none a known magnet or with a U, 83 quadrupole couplings lay typically 10% from the measured ones, but small ones can be far off, and in four salts with nearly degenerate d orbitals Fe's Mössbauer splittings were mostly 1.6 to 3 times too large."}, "notes": ["The gradients are those of the magnetic state, whose order, uneven filling of the orbitals or slight distortion can give a site a gradient or an asymmetry that the structure's symmetry forbids. An NQR line leaves out the hyperfine field of that order, which would split it.", "The remaining notes are on the crystal's structure and ground state.", "r²SCAN can give a metal moments that are too large, or that the real one lacks, and can choose the wrong order."], "caution": "Some of these results are doubtful; see the notes after them.", "structure": {"cell": {"a": 7.248}, "sites": [["Mn", "4a", 0, 0, 0], ["Cu", "4b", 0.5, 0.5, 0.5], ["Cu", "24d", 0, 0.25, 0.25]], "relaxed_in": "r²SCAN", "starting_structure": "an ordered model of a disordered alloy, made by putting other elements into a structure from the Materials Project or the Crystallography Open Database and relaxing it with the learned potential PET-OMat"}, "values": {"sites": null}, "ground_state": {"method": "r²SCAN", "program": "dft", "energy_above_hull_meV_per_atom": 37, "magnetic_order": "antiferromagnetic"}, "notes_on_the_results": {"notes": ["The gradients are for atoms at rest. Vzz is the tensor's principal value of largest size, in 10²¹ V/m², and η its asymmetry. C_Q is the size of eQVzz/h, for ⁶³Cu, which has spin 3/2 and Q = −220 mb (Stone, IAEA, INDC(NDS)-0833, 2021). A site's number counts its element's sites in the structure's order. None is given as a value, since a gradient at Cu didn't settle.", "The gradient at Cu1 didn't settle, since its Vzz of about −0.12 changes by 0.07 on a coarser mesh of k-points.", "At Cu2, Vzz = +2.06 to +2.42 along ⟨110⟩ (towards a neighbouring Mn) and η = 0.51 to 0.64, so ⁶³Cu has C_Q = 11.0 to 12.9 MHz and its NQR line at 5.84 to 6.71 MHz.", "By Löwdin's projections, Cu2's d orbitals hold 9.78 electrons, and dxy + dx²−y² − (dxz + dyz)/2 − dz² is +0.03, with z along the axis of Vzz. These counts move charge from anions to cations, so they compare only between sites with like neighbours, and to about 0.03 electron. A positive imbalance makes Vzz more positive, but uneven p orbitals, which aren't counted, often outweigh it.", "Vzz at other sites: Mn −0.19.", "The structure's symmetry would allow no gradient at Cu1, but the magnetic order, or a distortion too slight to be shown, breaks that symmetry.", "At another element's site that isn't called unsure, a coarser mesh of k-points may change the gradient by up to a quarter, or by 0.04 × 10²¹ V/m² where it is small.", "The remaining notes are on the crystal's structure and ground state.", "In its magnetic order, a distortion strains the crystal by up to 0.5%, which is averaged out in the structure that is given."]}, "run_times": {"this_property": ["r²SCAN single point with electric field gradients, 2 runs (16 atoms, spin-polarised): 25 s (490 k-points) and 34 s (972 k-points) on 16 vCPUs (AMD EPYC).", "r²SCAN single point (16 atoms, 490 k-points, spin-polarised): 24 s on 16 vCPUs (AMD EPYC).", "Together these used 22 vCPU-minutes."]}}